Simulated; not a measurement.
{"formula": "MoSi2", "space_group": "P6_222", "property": "a dopant's or impurity's charge states, levels and formation energy", "of": {"defect": "interstitial Li"}, "series": ["Guests between the atoms in MoSi2 (P6_222)", "Li between the atoms in different crystals"], "results": {"r²SCAN": {"method": {"name": "r²SCAN supercell at one k-point, searched from several starting structures in PBEsol, corrected for its size, and set against HSE06's band edges, with the energies of the states that are stable or nearly so from a larger supercell of 162 atoms at four k-points", "program": "VASP 6.6.1 for the supercells and the alignment of the band edges, and our DFT code for the host's permittivities, gap in HSE06 and competing phases, with our own scripts for the search, the relaxations and the size correction", "known_error": "As it's run here, against 10 measured levels of interstitials (all in Si or Ge), this method was 0.08 eV off on average, or 7% of the gap (18% at worst), where guessing mid-gap is 27% off. Any that it didn't find in the gap (2) count as at its edge. That passed our mark. For impurities of all sorts it missed our pass mark in Ge, since it lacked over a fifth of the levels and it often mistook the change from one guest to another: 29 levels were 24% of the gap off on average, and mostly too high. The tests of the method as it's run here weren't blind: the calculation, and our rules for which values count, were refined after results on those cases had been seen, though nothing was fitted to them. Formation energies were checked only for 8 interstitial 3d metals in Si, and were 0.43 eV (16%) from measured ones on average, and mostly too low.", "formation_energies": "They are VASP's, all lowered by 0.10 eV, which is our DFT code's difference from it on single points at a charge of +1, each with its own elements. That is because VASP's PAW files here are lighter."}, "values": {"host_band_gap_in_HSE06_eV": 0.54, "stable_charges": [1, 0], "transition_levels": [{"charges": "+1/0", "rests_on": "a hydrogen-like model with r²SCAN's band mass", "above_valence_band_eV": 0.54, "below_conduction_band_eV": 0.0, "kind": "shallow donor"}], "formation_energy_with_fermi_level_at_valence_band_top_eV": {"+1": 4.23, "0": 4.76}, "formation_energy_with_fermi_level_in_mid_gap_eV": 4.5, "growth_for_these_energies": {"favours_the_defect": "most", "chemical_potentials_from_elements_at_0_K_eV": {"Li": -0.2}, "in_equilibrium_with": ["solid Li₁₃Si₄ from the Materials Project", "solid Mo₅Si₃ from the Materials Project"]}}, "bader_charges": {"method": "Bader's partition of r²SCAN's density in our DFT code, on VASP's structures and spins, in units of e. They are usually much smaller than formal charges.", "doubt": "For this defect, or for many in silicon, our DFT code warned of the partition, or left some electrons in basins without a nucleus. So all these charges may be far off.", "by_the_cell's_charge": {"+1": {"guest": 0.71, "nearest_neighbours": [{"element": "Si", "count": 4, "mean_charge": -0.23, "in_the_perfect_crystal": -0.09}]}}}, "second_code": {"method": "Our DFT code repeated the stable states in r²SCAN as single points on VASP's structures and spins, with its own PAW files and its own energies of the elements. It then searched each for a lower electronic state, with the spin free and the atoms held. The structures, the band edges, any change in a larger supercell and any hydrogen-like estimate are taken from the first calculation, so those aren't checked.", "formation_energy_from_the_elements_in_mid_gap": {"VASP_eV": 4.4, "dft_eV": 4.3, "difference_as_percent": -2.3}, "search_by_charge": {"+1": "It found no state more than 0.05 eV lower."}}}, "HSE06": {"method": {"name": "HSE06 supercell at one k-point, with the atoms relaxed from where r²SCAN left them after a search in PBEsol, and corrected for its size, with r²SCAN's changes of energy in a larger supercell of 162 atoms at four k-points", "program": "Our DFT code, after the semilocal runs in VASP 6.6.1, with our own scripts for the search, the relaxations and the size correction", "known_error": "As it's run here, against 9 measured levels of interstitials (all in Si or Ge), this method was 0.13 eV off on average, or 12% of the gap (28% at worst), where guessing mid-gap is 26% off. Any that it didn't find in the gap (2) count as at its edge. That missed our pass mark, since it lacked over a fifth of the levels. It gave no value for 1 more. For impurities of all sorts it missed our pass mark in Ge, since it lacked over a fifth of the levels and it often mistook the change from one guest to another: 30 levels were 24% of the gap off on average, and mostly too high. The tests of the method as it's run here weren't blind: the calculation, and our rules for which values count, were refined after results on those cases had been seen, though nothing was fitted to them."}, "values": {"host_band_gap_eV": 0.54, "stable_charges": [1, 0], "transition_levels": [{"charges": "+1/0", "rests_on": "a hydrogen-like model with r²SCAN's band mass", "above_valence_band_eV": 0.54, "below_conduction_band_eV": 0.0, "kind": "shallow donor"}]}}, "DD-RSH-CAM": {"method": {"name": "DD-RSH-CAM supercell at one k-point, with the atoms relaxed from where r²SCAN left them after a search in PBEsol, and corrected for its size, with r²SCAN's changes of energy in a larger supercell of 162 atoms at four k-points", "program": "Our DFT code, after the semilocal runs in VASP 6.6.1, with our own scripts for the search, the relaxations and the size correction", "known_error": "As it's run here, against 9 measured levels of interstitials (all in Si or Ge), this method was 0.23 eV off on average, or 20% of the gap (54% at worst), and mostly too high, where guessing mid-gap is 26% off. Any that it didn't find in the gap (2) count as at its edge. That missed our pass mark, since it lacked over a fifth of the levels. It gave no value for 1 more. For impurities of all sorts it missed our pass mark in Ge, since it lacked over a fifth of the levels and it often mistook the change from one guest to another: 30 levels were 23% of the gap off on average, and mostly too high. The tests of the method as it's run here weren't blind: the calculation, and our rules for which values count, were refined after results on those cases had been seen, though nothing was fitted to them."}, "values": {"host_band_gap_eV": 0.36, "stable_charges": [1, 0], "transition_levels": [{"charges": "+1/0", "rests_on": "a hydrogen-like model with r²SCAN's band mass", "above_valence_band_eV": 0.36, "below_conduction_band_eV": 0.0, "kind": "shallow donor"}]}}}, "agreement": "The functionals r²SCAN, HSE06 and DD-RSH-CAM agree that this defect can turn positive (a donor level), and that it is stable at a charge of +1 and 0. A level counts here however deep it is, and needn't dope the crystal. The one level that can be compared is (+1/0): r²SCAN, HSE06 and DD-RSH-CAM make it shallow by the same hydrogen-like model, and differ by under 1% of the gap. These results aren't independent: the hybrids start from r²SCAN's structures and spins, or from each other's, and try no other charge, and r²SCAN takes HSE06's band edges.", "formation_energy_from_the_elements_in_mid_gap": {"about": "The guest comes from its element at 0 K, and any atom that it replaces returns to its own, so no compound limits their chemical potentials. The Fermi level is in the middle of HSE06's gap, and each method has its own lowest charge there. The elements have r²SCAN's structures and magnetic orders in each method, but for weak moments and moves worth under 0.05 eV, and any change that r²SCAN found in a larger supercell is added in each. Unless it's noted otherwise, the r²SCAN and rev-vdW-DF2 values are VASP's, shifted by our DFT code's difference from it on single points in r²SCAN. The HSE06 value comes from the same code and supercells as its levels, with no dispersion forces. The rev-vdW-DF2 value comes from single points in VASP on r²SCAN's structures and spins, at each charge within 0.5 eV of the lowest in r²SCAN. HSE06's and rev-vdW-DF2's formation energies haven't been checked against measurements.", "r²SCAN": {"program": "VASP, shifted towards our DFT code", "charge": 1, "energy_eV": 4.3}, "HSE06": {"program": "our DFT code", "charge": 1, "energy_eV": 4.33, "by_charge_with_fermi_level_at_valence_band_top_eV": {"+1": 4.06}}, "rev-vdW-DF2": {"program": "VASP, shifted towards our DFT code", "charge": 1, "energy_eV": 4.32}, "agreement": {"on_the_sign": "they agree", "spread_eV": 0.03, "spread_as_percent_of_the_mean_size": 1}}, "explaining_quantities": {"about": "These are for the first supercell, and the charges that came out stable, except those whose energy is only an estimate. Each functional relaxes from the last one's structure, and stops once it's predicted to gain under 8 meV more (16 in r²SCAN, after its first step), so distances may be a few hundredths of an Å off its own minimum, or still the last one's. One k-point can split bonds that should be equal, by as much as 6% for a soft centre in a narrow gap, and so a splitting of that size doesn't show a real distortion. A guest's move off its site may be false too. Orbitals are Kohn–Sham ones at the supercell's one k-point, which misses the band edges, and count from that functional's own valence-band top with no correction for the cell's charge, so they aren't transition levels. The nearest atoms needn't all be bonded.", "host_band_edges_on_r²SCAN's_structure_with_the_mean_potentials_aligned": {"r²SCAN": {"valence_band_top_eV": 0.0, "conduction_band_bottom_eV": 0.16}, "HSE06": {"valence_band_top_eV": -0.21, "conduction_band_bottom_eV": 0.32}}, "host_static_permittivity_in_r²SCAN_principal_values": [47.0, 55.0, 55.0], "r²SCAN": {"moments_and_shares": "within VASP's atomic spheres", "by_charge": {"+1": {"no_atom_moved_in_this_functional": true, "nearest_atoms_Å": {"Si": [2.0, 2.0, 2.0, 2.0]}, "largest_move_of_a_host_atom_Å": 0.3, "the_cell's_moment_μB": 0, "highest_filled_orbital": {"eV": -0.35, "percent_on_the_guest": 0}, "lowest_empty_orbital": {"eV": 0.5, "percent_on_the_guest": 2}}}}, "HSE06": {"moments_and_shares": "Hirshfeld's and Voronoi's, in our DFT code", "by_charge": {"+1": {"nearest_atoms_Å": {"Si": [1.99, 1.99, 1.99, 1.99]}, "largest_move_of_a_host_atom_Å": 0.3, "the_cell's_moment_μB": 0, "highest_filled_orbital": {"eV": -0.38, "percent_on_the_guest": 1}, "lowest_empty_orbital": {"eV": 0.88, "percent_on_the_guest": 2}}}}, "DD-RSH-CAM": {"moments_and_shares": "Hirshfeld's and Voronoi's, in our DFT code", "by_charge": {"+1": {"nearest_atoms_Å": {"Si": [1.99, 2.0, 2.0, 2.0]}, "largest_move_of_a_host_atom_Å": 0.3, "the_cell's_moment_μB": 0, "highest_filled_orbital": {"eV": -0.38, "percent_on_the_guest": 1}, "lowest_empty_orbital": {"eV": 0.68, "percent_on_the_guest": 2}}}}}, "structure": {"host": {"relaxed_in": "r²SCAN", "relaxed_by": "our DFT code", "cell": {"a": 4.584, "c": 6.577}, "sites": [["Mo", "3c", 0.5, 0, 0], ["Si", "6i", 0.1639, 0.3278, 0]], "starting_structure": "a calculated one from the Materials Project"}, "defect_in_r²SCAN": {"supercell_vectors_Å": [[0.0, -7.94, -6.577], [0.0, -7.94, 6.577], [-9.168, 0.0, -6.577]], "the_16_nearest_atoms_from_the_guest_by_charge_Å": {"+1": [["Si", -1.35, 0.72, 1.28], ["Si", 1.36, -0.71, 1.28], ["Si", 0.07, 1.53, -1.29], ["Si", -0.06, -1.53, -1.29], ["Mo", -2.28, 0.0, -1.11], ["Mo", -1.15, -1.98, 1.1], ["Mo", 1.15, 1.98, 1.1], ["Mo", 2.29, 0.0, -1.11], ["Si", 1.12, 0.67, 3.32], ["Si", -1.12, -0.67, 3.32], ["Si", 1.14, 0.63, -3.32], ["Si", -1.14, -0.64, -3.32], ["Si", 1.15, -3.31, 1.09], ["Si", -1.15, 3.31, 1.09], ["Si", -2.3, 2.66, -1.1], ["Si", 2.31, -2.66, -1.1]]}}}, "notes": {"on all the methods": ["Charges from +1 to −3 were calculated, in a supercell of 72 atoms whose images lie 10.3 Å apart. There, at one mean-value k-point, away from Γ, VASP relaxed 101 defect structures with PBEsol, and then, with r²SCAN, the best at each charge that the defect held. A relaxation stops, often at its first step in the second functional, once it is predicted to gain under 4 meV more in the first or 8 meV in the second (16 after its first step), and that gain is counted. One that runs out of steps may have up to 50 meV left. The size correction (after Kumagai and Oba) uses a static permittivity of 47 to 55 by axis. That permittivity may not be converged. Of the structures in PBEsol, 72 began from random places, at charges of +1, 0, −1 and −2, and 18 of these came to no usable end. An earlier best structure at each such charge was also relaxed further in PBEsol, towards a tolerance of 0.2 meV. Where PBEsol left other forms near the best there, the lowest few were relaxed in r²SCAN too. That stage, with its finds carried to nearby charges, lowered the first supercell's own state by 0.36 eV at −1. Since the first supercell's size can decide between close structures, one more of them, at a charge of +1, was relaxed in r²SCAN in a larger one too. No clearly lower state came of that.", "Only its likeliest places and some random ones were calculated, so a lower one may have been missed.", "A guest that takes a host atom's site, and leaves that atom between the others, can count as this defect too, but the search often misses such forms. The values aren't compared with those of the two as separate defects, which may cost less.", "Only the nearest neighbours are listed, so longer bonds may be left out.", "Every value leaves out spin–orbit coupling, which in r²SCAN hardly changes the host's gap.", "The host was relaxed with its symmetry kept. On a coarser k-mesh that both codes took, VASP's gap with the supercell's PAW files differs from our DFT code's in HSE06 by +0.002 eV (+0.4%), and in DD-RSH-CAM by −0.005 eV (−1.4%).", "DD-RSH-CAM's share of exact exchange comes from the electronic permittivity in r²SCAN, and wasn't made self-consistent. Fitted to the screening in the random-phase approximation on r²SCAN's bands, its inverse range is 1.50 Å⁻¹.", "The search can still miss a lower structure. In 91 settled defects of a random sample, twelve further random starting structures at each charge that they held lowered the least energy at some Fermi level by over 0.1 eV in 11, in r²SCAN's first supercell. The median of those falls was 0.4 eV (17% of the gap), and the largest 1.9 eV. Counting unstable charges too, 27 of 424 states fell by over 0.1 eV. This record's search had one more round than was tested there, and how often that still misses a structure wasn't measured.", "At a charge of −1, the search's last stage replaced its earlier state, for a gain of under 0.5 eV. That earlier state could still be the lower in a larger supercell or a hybrid.", "To scale any error here, 0.1 eV is 19% of this crystal's gap in HSE06. The tests and other runs of ours that the methods' notes cite mostly used earlier builds of the programs."], "on r²SCAN": ["Aligned by the mean electrostatic potential, HSE06's valence-band top lies 0.21 eV below r²SCAN's, and its conduction-band bottom 0.16 eV above r²SCAN's, whose gap is 0.16 eV with the supercell's settings. Unless it is said below, a deep level stays put while those edges move, so its depth changes by that edge's shift.", "With r²SCAN, VASP also relaxed the states that are stable or nearly so in a larger supercell, of 162 atoms whose images lie 13.2 Å apart, and corrected them likewise. That changed their energies by −0.01 eV at +1, −0.14 eV at 0 and −0.09 eV at −1. In that cell they and the perfect crystal were last relaxed with four k-points in place of one, which by itself changed their energies by up to 0.01 eV, except that a state with a trapped or a widely spread carrier kept one, and takes that change from a state without it. The results include those changes, while the structures are the first cell's. Any other charge takes the change of the nearest one that was repeated. Counting from the valence-band top, the first cell alone gave (+1/0) shallow, under 0.01 eV from the conduction-band bottom by a hydrogen-like model.", "The level (+1/0) is shallow: no deeper state of its electron was found by a search that began in PBEsol, and a hydrogen-like model with a calculated band mass of 0.42 free-electron masses binds it by under 0.01 eV.", "At a charge of +1, it has 4 Si at 2.00 Å.", "From its element at 0 K, whatever else that would form, it costs 0.20 eV less.", "With the Fermi level at the valence-band top, the formation energy is 5.43 eV at a charge of −1, 6.29 eV at −2 and 7.23 eV at −3. By these runs those charges are never stable, and in a larger cell the defect may not keep them.", "The chemical potentials rest on energies at 0 K in r²SCAN, by our DFT code, of the elements, the host and any competing phases, each relaxed within its symmetry and searched for lower magnetic states in small cells. Those phases were picked from lists of known and predicted crystals by earlier calculations and learned potentials' estimates, so one may have been missed. Unmeasured cells that seem to be only the host with a little of the guest weren't counted."], "on HSE06": ["Our DFT code then relaxed the perfect cell and six of the defect's structures in HSE06, on the same lattice. The perfect cell's atoms hardly moved. The valence-band top and the gap of 0.54 eV are HSE06's by our DFT code for the crystal's own cell, whose atoms were relaxed likewise, but on a k-mesh and with its symmetry kept. That hardly changed the gap.", "At each structure's end our DFT code searched for a lower electronic state, with the net spin free. The atoms were held in that search, so it can miss a state that is lower only once they have moved. For the states that count it found none more than 0.03 eV lower.", "With r²SCAN, VASP also relaxed the states that are stable or nearly so in a larger supercell, of 162 atoms whose images lie 13.2 Å apart, and corrected them likewise. That changed their energies by −0.01 eV at +1, −0.14 eV at 0 and −0.09 eV at −1. In that cell they and the perfect crystal were last relaxed with four k-points in place of one, which by itself changed their energies by up to 0.01 eV, except that a state with a trapped or a widely spread carrier kept one, and takes that change from a state without it. HSE06 wasn't run in that cell, and its energies at those charges are given the same changes. Any other charge takes the change of the nearest one that was repeated.", "As the Fermi level rises through the gap, the defect's charge goes from +1 to 0. (+1/0) is shallow: no deeper state of its electron was found, and a hydrogen-like model with a calculated band mass of 0.42 free-electron masses binds it by under 0.01 eV. No negative state was found to be stable in the gap (though the crossing (+1/−1) lies only 0.04 eV inside the conduction band).", "Counting from the valence-band top, the study from r²SCAN's energies, in the same gap, has (+1/0) shallow, under 0.01 eV from the conduction-band bottom by a hydrogen-like model.", "At a charge of +1, it has 4 Si at 1.99 Å.", "The defect's own relaxation in HSE06 gained 0.00 eV at +1, 0.01 eV at 0, 0.02 eV at −1, 0.02 eV at −2 and 0.02 eV at −3.", "A shallow level's depth isn't the hybrid's own, since the model takes the mass and permittivity that the study in r²SCAN used."], "on DD-RSH-CAM": ["Our DFT code then relaxed the perfect cell and six of the defect's structures in DD-RSH-CAM, on the same lattice. The perfect cell's atoms hardly moved. The valence-band top and the gap of 0.36 eV are DD-RSH-CAM's by our DFT code for the crystal's own cell, whose atoms were relaxed likewise, but on a k-mesh and with its symmetry kept. That hardly changed the gap. DD-RSH-CAM's share of exact exchange falls from 100% at short range to 4% at long range, which is the inverse of the crystal's electronic permittivity, and is half way between at 0.3 Å. Where a band edge is made of d levels whose shell isn't full, DD-RSH-CAM's gap can be far too wide: by 1 to 3 eV in the monoxides from MnO to NiO (Liu et al., 2020, J. Phys.: Condens. Matter 32, 015502). In our tests it is 0.7 eV too wide in TiO₂, whose shell is empty, and in LiCoO₂, whose cobalt has no moment, it is 6.5 eV where HSE06 gives 4.2.", "At each structure's end our DFT code searched for a lower electronic state, with the net spin free. The atoms were held in that search, so it can miss a state that is lower only once they have moved. For the states that count it found none more than 0.03 eV lower.", "With r²SCAN, VASP also relaxed the states that are stable or nearly so in a larger supercell, of 162 atoms whose images lie 13.2 Å apart, and corrected them likewise. That changed their energies by −0.01 eV at +1, −0.14 eV at 0 and −0.09 eV at −1. In that cell they and the perfect crystal were last relaxed with four k-points in place of one, which by itself changed their energies by up to 0.01 eV, except that a state with a trapped or a widely spread carrier kept one, and takes that change from a state without it. DD-RSH-CAM wasn't run in that cell, and its energies at those charges are given the same changes. Any other charge takes the change of the nearest one that was repeated.", "As the Fermi level rises through the gap, the defect's charge goes from +1 to 0. (+1/0) is shallow: no deeper state of its electron was found, and a hydrogen-like model with a calculated band mass of 0.42 free-electron masses binds it by under 0.01 eV. No negative state was found to be stable in the gap (though the crossing (+1/−1) lies only 0.11 eV inside the conduction band).", "Counting from the valence-band top, the study from r²SCAN's energies, in HSE06's gap of 0.5 eV, has (+1/0) shallow, under 0.01 eV from the conduction-band bottom by a hydrogen-like model.", "At a charge of +1, it has 4 Si at 2.00 Å.", "The defect's own relaxation in DD-RSH-CAM gained 0.00 eV at +1, 0.01 eV at 0, 0.01 eV at −1, 0.01 eV at −2 and 0.01 eV at −3.", "A shallow level's depth isn't the hybrid's own, since the model takes the mass and permittivity that the study in r²SCAN used."]}, "run_times": ["HSE06 single point, with a search for lower states, in our DFT code (72 atoms): 757 s on 8 vCPUs (Intel Xeon).", "HSE06 relaxation, with a search for lower states, in our DFT code, 7 runs (72 to 73 atoms): 82 to 1,256 s each on 8 vCPUs (AMD EPYC, Intel Xeon).", "HSE06 band edges of the host in our DFT code, 2 runs (9 atoms): 5 to 23 s each on 16 vCPUs (AMD EPYC, Intel Xeon).", "HSE06 relaxation of the host's own cell in our DFT code (9 atoms): 14 s on 8 vCPUs (AMD EPYC).", "DD-RSH-CAM single point, with a search for lower states, in our DFT code (72 atoms): 334 s on 8 vCPUs (Intel Xeon).", "DD-RSH-CAM relaxation, with a search for lower states, in our DFT code, 7 runs (72 to 73 atoms): 212 to 2,107 s each on 8 vCPUs (Intel Xeon).", "DD-RSH-CAM band edges of the host in our DFT code (9 atoms): 10 s on 16 vCPUs (AMD EPYC).", "DD-RSH-CAM relaxation of the host's own cell in our DFT code (9 atoms): 30 s on 8 vCPUs (Intel Xeon).", "DD-RSH-CAM band edges of the host in our DFT code (9 atoms): 13 s on 8 vCPUs (AMD EPYC).", "HSE06 single point of a reference in our DFT code (1 atoms): 7 s on 8 vCPUs (AMD EPYC).", "r²SCAN single point, with a search for lower states, in our DFT code, 2 runs (72 to 73 atoms): 36 to 63 s each on 8 vCPUs (AMD EPYC, Intel Xeon).", "r²SCAN single point of a reference in our DFT code (1 atoms): 2 s on 8 vCPUs (AMD EPYC)."]}